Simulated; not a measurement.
{"formula": "LaNbRh2Sb2", "space_group": "Pmn2_1", "property": "spin–orbit splittings at the band edges", "method": {"name": "r²SCAN with spin–orbit coupling", "program": "dft", "known_error": "In our tests on 11 semiconductors with no atom heavier than tellurium, r²SCAN's split-off energies were typically 5% under the measured ones (in Carrier and Wei, arXiv:cond-mat/0403409), while its gaps are usually too narrow, and its spin splittings have had only one test against measurement (Sakano et al., arXiv:1205.3005)."}, "notes": ["The bands, and so the gap, were made self-consistent with spin–orbit coupling, with no atom moved.", "Coordinates of k are in the reciprocal axes of the conventional cell."], "caution": "The crystal's structure or ground state is in some doubt; see the notes after the results.", "structure": {"cell": {"a": 4.495, "b": 9.307, "c": 6.503}, "sites": [["La", "2a", 0, 0.1183, 0], ["Nb", "2a", 0, 0.614, 0.0074], ["Rh", "2a", 0, 0.3961, 0.2682], ["Rh", "2a", 0, 0.828, 0.2224], ["Sb", "2a", 0, 0.1499, 0.4961], ["Sb", "2a", 0, 0.6174, 0.5198]], "relaxed_in": "r²SCAN", "starting_structure": "a calculated one from the Open Quantum Materials Database"}, "values": {"r²SCAN_gap_without_the_coupling_eV": 0.69, "r²SCAN_gap_with_the_coupling_eV": 0.69, "valence_top_at": "near k = (0.12, 0.5, 0)", "conduction_bottom_at": "near k = (0, 0, 0.44)", "valence_spin_splitting_meV": 48, "conduction_spin_splitting_meV": 0}, "ground_state": {"method": "r²SCAN", "program": "dft", "energy_above_hull_meV_per_atom": 31, "magnetic_order": "none"}, "notes_on_the_results": {"notes": ["Without the coupling, neither edge is a threefold level that lies clear of the other bands, so no split-off energy is given.", "Spins at the valence edge: the band's two branches lie 48 meV apart. The edge lies 0.175 Å⁻¹ from the zone-boundary point k = (0, 0.5, 0), where time reversal makes them meet, and 29 meV higher than the band there. The mean of the two branches is higher at the edge too, and without the coupling the edge already lies 0.34 Å⁻¹ from that point. So it has been moved by something besides the splitting, and no linear coefficient describes it. Close to that point the band's branches part by 2αk, with α of 0.15 eV Å along [1 0 0] and next to nothing across it, which doesn't count as the edge's.", "Spins at the conduction edge: the band's two branches lie within 1 meV of each other. The edge lies 0.060 Å⁻¹ from the zone-boundary point k = (0, 0, 0.5), where time reversal makes them meet, and 13 meV lower than the band there. That is more than the splitting, so the edge has been moved by something else, and no linear coefficient describes it.", "The remaining notes are on the crystal's structure and ground state.", "Without spin–orbit coupling, a narrow gap in r²SCAN of a compound of Sb, Te, Hg or Tl can be too wide as well as too narrow."]}, "run_times": {"this_property": ["r²SCAN+SOC single point with band energies (12 atoms, 48 k-points, with a search for the band edges over many further k-points): 85 s on 16 vCPUs (AMD EPYC)."]}}